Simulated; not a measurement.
{"formula": "Sc3Cu4Ge4", "space_group": "Immm", "property": "Bader charges", "method": {"name": "r²SCAN, with Bader's analysis of the density", "program": "our DFT code", "known_error": "In our tests on over 100 crystals, our DFT code's and VASP's mean charges of an element differed by 0.01 e in the median, and by about 0.3 e at most, in perchlorates, where our DFT code's match a calculation with all the electrons."}, "notes": ["Sites are numbered by element in the order of the structure's list, and are given only where an element's atoms differ by 0.05 e or more.", "A Bader charge is not an oxidation state: in a salt it's usually smaller, and in an alloy it also counts how the atoms share the space.", "Our own script averages the atoms' charges, and gives any maximum of the density on a bond between two like atoms of a non-metal or metalloid to those atoms.", "Electrons between the atoms, as in an electride, count as an atom's unless the density has a maximum there."], "values": {"mean_charges_e": {"Sc": 1.57, "Cu": -0.26, "Ge": -0.92}, "charges_of_unlike_sites_e": {"Ge1": -1.14, "Ge2": -0.7}, "mean_basin_volumes_Å3": {"Sc": 11.3, "Cu": 14.0, "Ge": 20.8}}, "structure": {"cell": {"a": 4.002, "b": 6.508, "c": 13.293}, "sites": [["Sc", "2a", 0, 0, 0], ["Sc", "4j", 0.5, 0, 0.3727], ["Cu", "8l", 0, 0.3065, 0.3281], ["Ge", "4h", 0, 0.1932, 0.5], ["Ge", "4i", 0, 0, 0.217]], "relaxed_in": "r²SCAN", "starting_structure": "a calculated one from the Materials Project"}, "ground_state": {"method": "r²SCAN", "program": "our DFT code", "energy_above_hull_meV_per_atom": 0, "magnetic_order": "none"}, "run_times": {"this_property": ["Our DFT code, r²SCAN single point with Bader charges (11 atoms, 480 k-points): 24 s on 4 vCPUs (AMD EPYC)."]}}